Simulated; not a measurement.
{"formula": "Rh4GaSb", "space_group": "Cmcm", "property": "electric field gradients and quadrupole couplings", "method": {"name": "r²SCAN", "program": "dft", "known_error": "In our tests on 74 crystals, 83 quadrupole couplings of various elements lay typically 10% from the measured ones, and within 25% four times in five, though small ones can be far off."}, "notes": ["The gradients are for atoms at rest. Vzz is the tensor's principal value of largest size. A coupling is the size of eQVzz/h, for the isotope's tabulated quadrupole moment Q (Stone, IAEA, INDC(NDS)-0833, 2021). A site's number counts its element's sites in the structure's order.", "Spin–orbit coupling is left out, which can move the gradients at and beside Sb. In our tests it moved some heavy elements' by next to nothing, and Bi's in Bi₂Se₃ by over half."], "caution": "Some of these results are doubtful; see the notes after them.", "structure": {"cell": {"a": 4.001, "b": 12.416, "c": 7.172}, "sites": [["Rh", "4a", 0, 0, 0], ["Rh", "4c", 0, 0.1566, 0.25], ["Rh", "8f", 0, 0.3425, 0.0221], ["Ga", "4c", 0, 0.518, 0.25], ["Sb", "4c", 0, 0.8123, 0.25]], "relaxed_in": "r²SCAN", "starting_structure": "a calculated one from the Alexandria database"}, "values": {"sites": {"Rh1": {"Vzz_1e21_V_per_m2": -2.65, "asymmetry": 0.72}, "Rh2": {"Vzz_1e21_V_per_m2": -2.81, "asymmetry": 0.92}, "Rh3": {"Vzz_1e21_V_per_m2": 5.05, "asymmetry": 0.04}, "Ga": {"Vzz_1e21_V_per_m2": -1.87, "asymmetry": 0.88, "isotope": "69Ga", "quadrupole_coupling_size_MHz": 7.72, "highest_NQR_line_MHz": 4.33}, "Sb": {"Vzz_1e21_V_per_m2": 19.5, "asymmetry": 0.27, "Vzz_axis": "along b", "isotope": "121Sb", "quadrupole_coupling_size_MHz": 256, "highest_NQR_line_MHz": 75.7}}}, "ground_state": {"method": "r²SCAN", "program": "dft", "energy_above_hull_meV_per_atom": 37, "magnetic_order": "none"}, "notes_on_the_results": {"notes": ["By Löwdin's projections, Sb's p orbital along the axis of Vzz holds 0.94 electrons, and the two across it 1.11 each on average. These counts move charge from anions to cations, so they compare only between sites with like neighbours, and to about 0.03 electron. In our tests an imbalance of under 0.2 electron followed the gradient poorly.", "At Rh1, Rh2, Rh3 and Ga, a coarser mesh of k-points may change the gradient by up to a quarter, or by 0.04 × 10²¹ V/m² where it is small.", "Where the asymmetry is near 1, Vzz's sign and axis say little."]}, "run_times": {"this_property": ["r²SCAN single point with electric field gradients (12 atoms, 1,120 k-points): 21 s on 16 vCPUs (AMD EPYC).", "r²SCAN single point with electric field gradients (12 atoms, 480 k-points): 35 s on 4 vCPUs (AMD EPYC).", "r²SCAN single point (12 atoms, 480 k-points): 51 s on 4 vCPUs (AMD EPYC).", "Together these used 11 vCPU-minutes."]}}